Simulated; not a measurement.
{"formula": "Na3Y3HfSe8", "space_group": "R-3m", "property": "relaxed structure and formation energy", "method": {"name": "r²SCAN+rVV10", "program": "dft"}, "notes": ["A learned potential took the relaxation's first steps, and DFT finished it. No distortion of lower symmetry was looked for, except any that an order of spins or orbitals brings, so the crystal may be unstable against one.", "The values with spin–orbit coupling rest on a further run, with no atom moved. All the others leave it out.", "The hull is built from a list of measured and predicted phases of these elements, in the same method. Most of those were relaxed by a learned potential and then loosely by DFT, which in a few left the potential's cell as it was.", "In our tests the cohesive energies of 22 transition metals missed by 0.4 eV per atom on average, and a compound carries its elements' errors in proportion.", "A label such as Se1 counts that element's sites, in the structure's order.", "The formation energy is relative to bcc Na, hcp Y (ferromagnetic in r²SCAN+rVV10, unlike the real metal; the moments lower that metal by about 40 meV per Y atom), hcp Hf and trigonal Se.", "Our list of phases has no other structure of this formula, so none was compared.", "The gap in r²SCAN+rVV10 is typically 20 to 30% too narrow, by our tests.", "With spin–orbit coupling a gap in r²SCAN+rVV10 is usually too narrow, so it needn't be nearer the real one than the gap without."], "structure": {"cell": {"a": 8.098, "c": 20.717}, "sites": [["Na", "9d", 0.5, 0, 0.5], ["Y", "9e", 0.5, 0, 0], ["Hf", "3a", 0, 0, 0], ["Se", "6c", 0, 0, 0.2553], ["Se", "18h", 0.1582, 0.8418, 0.0747]], "relaxed_in": "r²SCAN+rVV10", "before_relaxation": {"source": "a calculated one from the Alexandria database", "space_group": "R-3m", "cell": {"a": 8.157, "c": 21.285}, "sites": [["Na", "9d", 0.5, 0, 0.5], ["Y", "9e", 0.5, 0, 0], ["Hf", "3a", 0, 0, 0], ["Se", "6c", 0, 0, 0.2565], ["Se", "18h", 0.1578, 0.8422, 0.0732]]}}, "values": {"formation_energy_eV_per_atom": -1.891, "energy_above_hull_meV_per_atom": 14, "cohesive_energy_eV_per_atom": 4.87, "band_gap_eV": 1.84, "gap_is_direct": true, "least_direct_gap_eV": 1.84, "density_g_per_cm3": 4.85, "volume_Å3_per_atom": 26.14, "magnetic_order": "none", "formation_energy_with_spin_orbit_eV_per_atom": -1.889, "band_gap_with_spin_orbit_eV": 1.69, "least_direct_gap_with_spin_orbit_eV": 1.69, "dimensions_of_bonding": 3, "is_polar": false, "nearest_neighbours_Å": {"Hf–Se": 2.71, "Y–Se": 2.84, "Na–Se": 2.97}, "neighbours": {"Na": "6 Se at 2.97 Å [NaSe₆ octahedron, angles 81 to 99°]", "Y": "6 Se (2 at 2.84 and 4 at 2.86 Å) [YSe₆ octahedron, angles 84 to 96°]", "Hf": "6 Se at 2.71 Å [HfSe₆ octahedron]", "Se1": "3 Y at 2.84 Å and 3 Na at 2.97 Å", "Se2": "1 Hf at 2.71 Å, 2 Y at 2.86 Å and 2 Na at 2.97 Å"}, "lowest_mixture_of_other_formulas": [{"formula": "NaYSe2", "space_group": "R-3m", "share_of_atoms": 0.8, "formation_energy_eV_per_atom": -1.995, "structure_is_from": "the Materials Project"}, {"formula": "HfSe2", "space_group": "P-3m1", "share_of_atoms": 0.2, "formation_energy_eV_per_atom": -1.545, "structure_is_from": "the Materials Project"}], "energy_above_that_mixture_meV_per_atom": 14}, "notes_on_the_results": {"notes": ["Through its 6 Se, Na shares edges with 4 Na, 4 Y and 2 Hf, and corners with 6 Y. Through its 6 Se, Y shares edges with 4 Na, 4 Y and 2 Hf, and corners with 6 Na. Through its 6 Se, Hf shares edges with 6 Na and 6 Y.", "No moments survive from a start with parallel spins.", "The band gap is direct, at Γ."], "on_the_method": {"known_error": "On compounds with a large volume per atom in our tests, it missed measured formation enthalpies by 0.06 eV per atom and volumes by 1.7% on average. Its competing phases and elements may have used any of our builds. Put on one zero, their energies agreed within 0.13 meV per atom in nine of ten, but about one magnetic run in fifty ended in another state."}}, "run_times": {"relaxation_and_ground_state": ["The learned potential PET-MAD, first guess at the structure, which DFT may not use (15 atoms): 11 s on 4 vCPUs (AMD EPYC).", "r²SCAN+rVV10 single point, 3 runs (15 atoms): from 8 s (16 k-points) to 28 s (100 k-points) on 4 vCPUs (Intel Xeon), summing to 54 s.", "r²SCAN+rVV10 relaxation (15 atoms, 3×3×3 k-mesh, 6 steps): 11 s on 16 vCPUs (Intel Xeon).", "r²SCAN+rVV10 single point with band energies (15 atoms, 3×3×3 k-mesh, bands at 35 k-points): 18 s on 16 vCPUs (Intel Xeon).", "r²SCAN+rVV10 single point with band energies (15 atoms, 3×3×3 k-mesh, bands at 3 k-points): 14 s on 4 vCPUs (Intel Xeon).", "r²SCAN+rVV10+SOC single point with band energies, 2 runs (15 atoms, 16 k-points): 13 s (bands at 8 k-points) and 33 s (with a search for the band edges over many further k-points) on 16 vCPUs (Intel Xeon).", "Together these used 25 vCPU-minutes."]}}